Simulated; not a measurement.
{"series": "Crystals of M2(C14H18)(CO)4 (C14H18 is CC1=C(C)C2=C(C)C(C)=C(C)C2=C1C)", "what_changes": "the metal M, or the crystal's form", "about": "These values are gathered from the members' own records, and the series may have further members that aren't given here. A pair of members is compared in the methods that have both. The methods disagree on it if two put it in opposite orders, each by more than any stated margin, and it's otherwise too close to tell if one is within that margin. Signs are counted likewise. A percentage is null where the mean size is within the margin. Agreement between methods doesn't show that they're right.", "quantities": [{"quantity": "the static energy of sublimation, in kJ/mol", "methods_and_checks": ["Plane-wave PAW DFT in VASP 6.6.1, at 520 eV, without spin–orbit coupling. rev-vdW-DF2 relaxed the crystal, with its cell and in its starting symmetry unless a mode at Γ proved clearly unstable, and the free molecule. r²SCAN-D4, r²SCAN+rVV10 and, in all but the dearest crystals, PBE0-D4 are single points on those structures. The compound is taken to stay this crystal and to evaporate whole: melting, other crystal forms, the loss of a ligand and decomposition weren't calculated, so a value doesn't show that it can be sublimed. In a check against measurements, rev-vdW-DF2 met our marks for enthalpies and temperatures, but missed our mark for changes between like compounds. They're mostly halides, carbonyls, cyclopentadienyls and β-diketonates, with no amide or alkoxide. Some vibrations, single points and gases' shapes were redone after its first scores. On 69 measured crystals the enthalpy's mean error was 13% in rev-vdW-DF2, 13% in r²SCAN-D4, 19% in r²SCAN+rVV10 and 11% in PBE0-D4, with biases of +8%, +3%, +17% and +3%. Part of that is the measurements', as two of one compound differ by 13% on average, in the 39 that have several. In rev-vdW-DF2 the change between 92 like pairs was off by 14 kJ/mol (81% of its mean size), with the right sign in 40 of the 53 changes of 10 kJ/mol or more. On 29, the kelvins at which a measured pressure is reached were off by 8%, 12%, 8% and 12%, in that order of methods, and the pressures by a mean 1.0, 1.6, 1.0 and 1.7 powers of ten. For the 16 metal-organics, hypothetical packings included, log10 of the calculated pressure over the measured one averaged +1.2, +1.9, +0.1 and +2.4, and 9 M(acac)3's entropies of sublimation were 12 to 20% too high, which r²SCAN+rVV10's high enthalpies offset. Hypothetical packings were off by 24% in 25 enthalpies and 15% in 6 temperatures, in rev-vdW-DF2. The worst temperature, ZrBr4's, was off by -44%."], "members": [{"member": "Rh2(C14H18)(CO)4 in P2_1/c, COD 7036924", "rev-vdW-DF2": 121.9, "r²SCAN-D4": 117.6, "r²SCAN+rVV10": 133.4, "PBE0-D4": 113.8}, {"member": "Ir2(C14H18)(CO)4 in P2_1/c, COD 7036925", "rev-vdW-DF2": 128.8, "r²SCAN-D4": 123.7, "r²SCAN+rVV10": 140.6, "PBE0-D4": 121.5}], "agreement": {"margin": 2.0, "all methods": {"on_each_member's_sign": {"agree": 2, "disagree": 0}, "on_each_pair's_order": {"agree": 1, "disagree": 0}}, "r²SCAN-D4 against rev-vdW-DF2": {"on_each_member's_sign": {"agree": 2, "disagree": 0}, "on_each_pair's_order": {"agree": 1, "disagree": 0}, "mean_difference": -4.7, "mean_absolute_difference_as_percent_of_the_mean_size": 3.7, "mean_absolute_difference_in_changes_between_members_as_percent_of_their_mean_size": 11.6}, "r²SCAN+rVV10 against rev-vdW-DF2": {"on_each_member's_sign": {"agree": 2, "disagree": 0}, "on_each_pair's_order": {"agree": 1, "disagree": 0}, "mean_difference": 11.6, "mean_absolute_difference_as_percent_of_the_mean_size": 9.3, "mean_absolute_difference_in_changes_between_members_as_percent_of_their_mean_size": 4.3}, "PBE0-D4 against rev-vdW-DF2": {"on_each_member's_sign": {"agree": 2, "disagree": 0}, "on_each_pair's_order": {"agree": 1, "disagree": 0}, "mean_difference": -7.7, "mean_absolute_difference_as_percent_of_the_mean_size": 6.1, "mean_absolute_difference_in_changes_between_members_as_percent_of_their_mean_size": 11.6}}}]}